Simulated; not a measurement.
{"formula": "C", "crystal": "diamond", "space_group": "Fd-3m", "property": "how much a point defect lowers the lattice thermal conductivity", "of": {"defect": "H on C's site", "site": "8a (0.125, 0.125, 0.125)", "charge": -1, "unpaired_electrons": 2, "guest's_distance_from_that_site_in_r²SCAN_Å": 0.6, "masses_amu": {"H": 1.0, "C": 12.0}, "1e20_per_cm3_as_percent_of_the_atoms": 0.056}, "series": ["Defects on C's site in diamond, at a charge of −1, as scatterers of heat", "H on C's site in diamond, at each charge, as a scatterer of heat", "H on C's site in different crystals, at a charge of −1, as a scatterer of heat"], "method": {"programs": "VASP 6.6.1 for the forces, phono3py 4.13 for three-phonon scattering and the Boltzmann equation, FourPhonon 1.3 for four-phonon scattering, and our own scripts for the sum over the three lowest branches, isotope scattering (by Tamura's formula), relaxations, force constants and T-matrix", "steps": ["The defect's spin and starting structure were taken from a separate search of ours in VASP, among several structures. By that search's energies in r²SCAN, set against HSE06's band edges, this is its stable charge for Fermi levels from 2.52 to 4.49 eV above the valence-band top, in a gap of 5.3 eV.", "It was relaxed in r²SCAN in supercells of 64 and 216 sites, and from r²SCAN's structure in HSE06 and in PBEsol in 64, each at that method's own lattice constants, in a uniform background charge, with its spin held. Since one k-point can distort a defect in the small supercell, r²SCAN relaxed it there with 4 symmetric ones, and the force that one alone then leaves was taken out of the other two methods' relaxations. Its distances and stretching constants are given for the large supercell in r²SCAN, and for the small one in the other two. ", "In each of those, force constants were calculated for the guest and its first neighbours, and for any far-moved or spin-bearing atoms and their neighbours, by moves of ±0.02 Å, with symmetry used for equivalent atoms. In r²SCAN's small supercell that was done for the nearest 17 atoms, out to about the second neighbours, and every method takes the outer ones' part from there. HSE06 and PBEsol take the change from the small supercell to the large one from r²SCAN. Further out, to about 7 Å, the change in the force constants comes from the defect's strain and the pure crystal's third-order constants.", "Each phonon's rate of scattering is the T-matrix's, which holds to all orders for one defect in an endless crystal (after Mingo and others, 2010). It's averaged over the defect's orientations, multiplied by the concentration, and added to the phonon's other rates. A rate that is given for a frequency is a weighted mean over the phonons within about 12% of it, each scaled to it as the fourth power (or within about 20% and as the square, for the pure crystal's). So near a sharp resonance it can be far from the rate at that very frequency. Mass and bonds interfere, so their separate parts don't add up to the whole. A resonance here is a frequency at which one scattering channel's phase shift rises through an odd multiple of π/2, where that channel scatters as strongly as it can. It may be sharp or very broad, and is counted only if the shift goes on by at least 0.1π before it falls back. The shifts are found with the crystal's spectrum smoothed over about 0.2% of its highest frequency, so a resonance that needs a sharper feature of that spectrum, such as a flat band's edge, isn't counted. In 200 tests on coarser grids of frequencies and wavevectors, 96% gave the same result within 3%. In the others the lowest resonance moved by up to 60%, or was found on only one grid.", "The pure crystal was relaxed in each method, at 0 K and with no thermal expansion. HSE06's was relaxed in r²SCAN with the hybrid's change in the forces and stress added, as found in a supercell of 64 atoms.", "Its harmonic force constants come from moving each atom by ±0.02 Å, in r²SCAN in a supercell of 216 atoms. HSE06's and PBEsol's are those, plus the method's own difference from r²SCAN in 64 atoms. Each supercell has one k-point, away from Γ, and a cutoff of 420 eV.", "Its third- and fourth-order constants were fitted to the forces in small, randomly shaken supercells, in r²SCAN and in PBEsol. HSE06 has no fit of its own. It takes r²SCAN's, with the third order multiplied by 1.06, the ratio of the two methods' cubic forces in one shaken supercell.", "The conductivity is the lattice's alone, with three-phonon, four-phonon and natural isotope scattering, and is a mean over directions unless one is named. Relaxation times were summed over a mesh of 29,791 wavevectors, except in the three lowest branches, which our own script summed over 6,000 distinct ones that crowd towards Γ. There the three- and four-phonon rates are interpolated, with the three-phonon ones near Γ calculated on meshes two and four times as fine. For longer waves than were calculated, both are taken to fall as the square of the frequency. What the full solution of the Boltzmann equation adds to the relaxation times' result was taken from a mesh of 9,261 wavevectors, and the tunnelling between branches was added."], "known_error": "This method missed our pass mark against measurements at 300 K. For 11 impurities that give few free carriers, r²SCAN's added thermal resistivity is typically off by a factor of 1.6, either way, where the mark was 1.5. The worst three are off by 2.5 to 3, and the conductivity itself typically by 22%. Of 21 pairs of their samples that differ clearly, 15 are in the right order. A twelfth impurity gave no result. It's much worse for dopants that give free carriers. For five in Si, 3C-SiC and GaN, the measured added resistivity is typically four times r²SCAN's, and can be far more, probably because the carriers' own scattering is left out. So these values aren't those of a crystal with that many free carriers. The change in the force constants is cut off beyond the nearest atoms, in every method alike. Against r²SCAN's own forces for a frozen sound wave, on ten dopants, that put the bonds' part of the scattering off by about 10% in the middle of the acoustic band, and by a typical factor of 1.5 (2.7 at worst) at the lowest frequencies tested, either way. Against published calculations of 12 defects, r²SCAN's added resistivity is within 40% for nine. For three shallow dopants it's about two to four times smaller than theirs, which we haven't explained."}, "results": {"r²SCAN": {"mean_conductivity_at_300_K_without_free_carriers_W_per_m_K": {"pure": 2250, "1e17 per cm³": 2240, "1e18 per cm³": 2140, "1e19 per cm³": 1600, "1e20 per cm³": 713, "1e21 per cm³": 265}, "defects_per_cm3_that_lower_it_by": {"a tenth": 2.3e+18, "half": 3.2e+19}, "with_1e20_defects_per_cm3": {"fall_at_300_K_percent": 68, "added_thermal_resistivity_at_300_K_m_K_per_kW": 0.96, "conductivity_at_300_K_with_part_of_the_scattering_W_per_m_K": {"the change of mass alone": 1570, "the change of the bonds alone": 637}, "other_conductivities_W_per_m_K": {"at 200 K": {"pure": 4770, "with_defects": 1430}, "at 400 K": {"pure": 1540, "with_defects": 551}, "at 600 K": {"pure": 964, "with_defects": 442}, "with boundaries that limit free paths to 20 nm, at 300 K": {"pure": 77.9, "with_defects": 62.6}, "with boundaries that limit free paths to 100 nm, at 300 K": {"pure": 314, "with_defects": 169}, "with boundaries that limit free paths to 1000 nm, at 300 K": {"pure": 1220, "with_defects": 372}}, "below_which_half_of_the_heat_is_carried_by_relaxation_times_at_300_K": {"frequency_THz": {"pure": 14}, "free_path_nm": {"pure": 500}}, "mean_scattering_rates_of_phonons_at_300_K_per_ns": {"4 THz": {"by_the_defects": 0.38, "by_their_mass_alone": 0.034, "by_their_bonds_alone": 0.37, "in_the_pure_crystal": 4.3}, "6 THz": {"by_the_defects": 2.0, "by_their_mass_alone": 0.17, "by_their_bonds_alone": 2.4, "in_the_pure_crystal": 8.7}, "8 THz": {"by_the_defects": 7.2, "by_their_mass_alone": 0.51, "by_their_bonds_alone": 18, "in_the_pure_crystal": 13}, "12 THz": {"by_the_defects": 59, "by_their_mass_alone": 2.4, "by_their_bonds_alone": 72, "in_the_pure_crystal": 19}, "16 THz": {"by_the_defects": 170, "by_their_mass_alone": 8.1, "by_their_bonds_alone": 170, "in_the_pure_crystal": 21}, "24 THz": {"by_the_defects": 110, "by_their_mass_alone": 37, "by_their_bonds_alone": 100, "in_the_pure_crystal": 40}}}, "lowest_resonance": "none up to 28 THz, below which over 90% of the pure crystal's heat is carried", "the_guest's_neighbours": [{"to": "1 C", "distance_Å": 1.07, "stretching_constant_eV_per_Å2": 29.7}, {"to": "3 C", "distance_Å": 1.94, "stretching_constant_eV_per_Å2": 0.4}], "C's_neighbours_in_the_pure_crystal": [{"to": "4 C", "distance_Å": 1.54, "stretching_constant_eV_per_Å2": 13.8}], "principal_stiffnesses_against_moving_that_atom_alone_eV_per_Å2": {"H": [6.2, 6.2, 33.3], "C in the pure crystal": [46.2, 46.2, 46.2]}}, "HSE06": {"mean_conductivity_at_300_K_without_free_carriers_W_per_m_K": {"pure": 2510, "1e17 per cm³": 2500, "1e18 per cm³": 2400, "1e19 per cm³": 1820, "1e20 per cm³": 830, "1e21 per cm³": 307}, "defects_per_cm3_that_lower_it_by": {"a tenth": 2.5e+18, "half": 3.5e+19}, "with_1e20_defects_per_cm3": {"fall_at_300_K_percent": 67, "added_thermal_resistivity_at_300_K_m_K_per_kW": 0.81, "conductivity_at_300_K_with_part_of_the_scattering_W_per_m_K": {"the change of mass alone": 1750, "the change of the bonds alone": 733}, "other_conductivities_W_per_m_K": {"at 200 K": {"pure": 5440, "with_defects": 1670}, "at 400 K": {"pure": 1700, "with_defects": 631}, "at 600 K": {"pure": 1060, "with_defects": 501}, "with boundaries that limit free paths to 20 nm, at 300 K": {"pure": 79.3, "with_defects": 64.6}, "with boundaries that limit free paths to 100 nm, at 300 K": {"pure": 323, "with_defects": 179}, "with boundaries that limit free paths to 1000 nm, at 300 K": {"pure": 1300, "with_defects": 409}}, "below_which_half_of_the_heat_is_carried_by_relaxation_times_at_300_K": {"frequency_THz": {"pure": 14}, "free_path_nm": {"pure": 580}}, "mean_scattering_rates_of_phonons_at_300_K_per_ns": {"4 THz": {"by_the_defects": 0.34, "by_their_mass_alone": 0.032, "by_their_bonds_alone": 0.33, "in_the_pure_crystal": 3.3}, "6 THz": {"by_the_defects": 1.8, "by_their_mass_alone": 0.16, "by_their_bonds_alone": 2.1, "in_the_pure_crystal": 6.9}, "8 THz": {"by_the_defects": 6.2, "by_their_mass_alone": 0.49, "by_their_bonds_alone": 15, "in_the_pure_crystal": 11}, "12 THz": {"by_the_defects": 44, "by_their_mass_alone": 2.3, "by_their_bonds_alone": 58, "in_the_pure_crystal": 17}, "16 THz": {"by_the_defects": 150, "by_their_mass_alone": 7.8, "by_their_bonds_alone": 160, "in_the_pure_crystal": 19}, "24 THz": {"by_the_defects": 110, "by_their_mass_alone": 37, "by_their_bonds_alone": 100, "in_the_pure_crystal": 38}}}, "lowest_resonance": "none up to 28 THz, below which over 90% of the pure crystal's heat is carried", "the_guest's_neighbours": [{"to": "1 C", "distance_Å": 1.07}, {"to": "3 C", "distance_Å": 1.92}], "C's_neighbours_in_the_pure_crystal": [{"to": "4 C", "distance_Å": 1.53, "stretching_constant_eV_per_Å2": 15.6}], "principal_stiffnesses_against_moving_that_atom_alone_eV_per_Å2": {"H": [6.3, 6.4, 34.1], "C in the pure crystal": [48.9, 48.9, 48.9]}}, "PBEsol": {"mean_conductivity_at_300_K_without_free_carriers_W_per_m_K": {"pure": 2220, "1e17 per cm³": 2210, "1e18 per cm³": 2140, "1e19 per cm³": 1650, "1e20 per cm³": 756, "1e21 per cm³": 275}, "defects_per_cm3_that_lower_it_by": {"a tenth": 2.8e+18, "half": 3.8e+19}, "with_1e20_defects_per_cm3": {"fall_at_300_K_percent": 66, "added_thermal_resistivity_at_300_K_m_K_per_kW": 0.87, "conductivity_at_300_K_with_part_of_the_scattering_W_per_m_K": {"the change of mass alone": 1570, "the change of the bonds alone": 664}, "other_conductivities_W_per_m_K": {"at 200 K": {"pure": 4770, "with_defects": 1500}, "at 400 K": {"pure": 1510, "with_defects": 582}, "at 600 K": {"pure": 934, "with_defects": 459}, "with boundaries that limit free paths to 20 nm, at 300 K": {"pure": 79.5, "with_defects": 64.9}, "with boundaries that limit free paths to 100 nm, at 300 K": {"pure": 319, "with_defects": 179}, "with boundaries that limit free paths to 1000 nm, at 300 K": {"pure": 1210, "with_defects": 399}}, "below_which_half_of_the_heat_is_carried_by_relaxation_times_at_300_K": {"frequency_THz": {"pure": 14}, "free_path_nm": {"pure": 490}}, "mean_scattering_rates_of_phonons_at_300_K_per_ns": {"4 THz": {"by_the_defects": 0.37, "by_their_mass_alone": 0.036, "by_their_bonds_alone": 0.38, "in_the_pure_crystal": 4.1}, "6 THz": {"by_the_defects": 2.0, "by_their_mass_alone": 0.18, "by_their_bonds_alone": 2.6, "in_the_pure_crystal": 8.2}, "8 THz": {"by_the_defects": 6.7, "by_their_mass_alone": 0.54, "by_their_bonds_alone": 38, "in_the_pure_crystal": 13}, "12 THz": {"by_the_defects": 46, "by_their_mass_alone": 2.6, "by_their_bonds_alone": 56, "in_the_pure_crystal": 19}, "16 THz": {"by_the_defects": 150, "by_their_mass_alone": 9.2, "by_their_bonds_alone": 140, "in_the_pure_crystal": 22}, "24 THz": {"by_the_defects": 100, "by_their_mass_alone": 39, "by_their_bonds_alone": 93, "in_the_pure_crystal": 42}}}, "lowest_resonance": "none up to 28 THz, below which over 90% of the pure crystal's heat is carried", "the_guest's_neighbours": [{"to": "1 C", "distance_Å": 1.09}, {"to": "3 C", "distance_Å": 1.92}], "C's_neighbours_in_the_pure_crystal": [{"to": "4 C", "distance_Å": 1.54, "stretching_constant_eV_per_Å2": 14.2}], "principal_stiffnesses_against_moving_that_atom_alone_eV_per_Å2": {"H": [5.5, 5.6, 30.3], "C in the pure crystal": [45.1, 45.1, 45.1]}}}, "agreement": "At 300 K, 1e20 of these defects per cm³ lower the mean conductivity by 68% in r²SCAN, 67% in HSE06 and 66% in PBEsol. So the methods agree closely on the added resistivity, whose largest value is 1.19 times the smallest. Beside that of the C that it replaces, the guest's mean stiffness is 67% lower in r²SCAN, 68% lower in HSE06 and 69% lower in PBEsol. In every method the change of the bonds alone scatters more than that of mass. None of them has a resonance in the range that was searched.", "structure": {"host": {"cell_in_Å": {"r²SCAN": {"a": 3.561}, "HSE06": {"a": 3.543}, "PBEsol": {"a": 3.555}}, "sites_in_r²SCAN": [["C", "8a", 0.125, 0.125, 0.125]], "origin_choice": 2, "starting_structure": "a measured one from the Crystallography Open Database"}, "the_guest's_place_in_r²SCAN_as_fractions_of_the_cell": [0.222, 0.028, 0.221], "nearby_atoms_in_r²SCAN_in_Å_from_the_guest_with_x_along_a_and_y_in_the_plane_of_a_and_b": [["H", 0.0, 0.0, 0.0], ["C", 0.62, -0.62, 0.62], ["C", 0.59, 1.31, -1.31], ["C", -1.31, 1.31, 0.59], ["C", -1.31, -0.59, -1.31], ["C", -0.33, -1.45, 1.45], ["C", 1.45, -1.45, -0.32], ["C", 1.45, 0.33, 1.45], ["C", -0.35, -1.42, -2.12], ["C", -2.12, -1.42, -0.35], ["C", 1.42, 2.12, -0.35], ["C", 1.42, 0.35, -2.12], ["C", -0.35, 2.12, 1.42], ["C", -2.12, 0.35, 1.42], ["C", 2.32, -0.54, -1.23], ["C", 2.32, 1.23, 0.55], ["C", 0.54, 1.23, 2.32], ["C", 0.54, -2.32, -1.23], ["C", -1.23, -0.54, 2.32], ["C", -1.23, -2.32, 0.55]]}, "notes": {"on all the methods": ["These values are for this defect alone, spread at random, with no clusters or precipitates. The higher concentrations may be far more than the crystal can dissolve.", "A charged defect comes with free carriers or with other defects that balance its charge, and their own scattering is left out, as is any heat that carriers conduct. For a shallow dopant, the free carriers can scatter more than the dopant does.", "Scattering by the defect's spin, or by its hopping between equivalent distortions, is left out.", "In r²SCAN the guest has moved 0.6 Å off the site of the C that it replaces, so it isn't a plain substitution.", "In r²SCAN the defect has less symmetry in the small supercell than in the large one. So where HSE06 and PBEsol split neighbours or stiffnesses that are alike in r²SCAN, that's probably their small supercell's doing.", "Spin–orbit coupling is left out.", "In r²SCAN, the added resistivity at 1e20 per cm³ changes by 0.82% without the finest mesh of wavevectors, by relaxation times, and by 0.21% if the second neighbours' own force constants come from the strain alone.", "In the small supercell, one k-point leaves a force of up to 0.23 eV/Å in r²SCAN on the structure that was relaxed with several. So the defect feels its periodic images strongly there, and the other methods' differences from r²SCAN are less sure.", "The pure crystal's own force constants and scattering rates were calculated once beforehand, in 65 core-hours, which the runs below leave out.", "VASP prints its BRMIX warning once in a charged cell's first, rough run, since that starts from neutral atoms' density. That one is harmless."]}, "run_times": ["r²SCAN relaxation in VASP, 2 runs (64 to 216 atoms): 473 to 569 s each on 32 vCPUs (AMD EPYC).", "r²SCAN relaxation in VASP (64 atoms): 61 s on 16 vCPUs (AMD EPYC).", "r²SCAN force constants in VASP (64 atoms): 1,652 s on 16 vCPUs (AMD EPYC).", "the change in the force constants, and the supercell's stability, 4 runs: 1 to 2 s each on 4 vCPUs (AMD EPYC, Intel Xeon).", "r²SCAN force constants in VASP, 5 runs (216 atoms): 948 to 1,195 s each on 32 vCPUs (AMD EPYC).", "the T-matrix, and the Boltzmann equation in phono3py, 3 runs: 303 to 431 s each on 16 vCPUs (AMD EPYC, Intel Xeon).", "the scattering's phase shifts, for any resonances, 3 runs: 92 to 103 s each on 16 vCPUs (AMD EPYC).", "HSE06 relaxation in VASP (64 atoms): 308 s on 16 vCPUs (AMD EPYC).", "HSE06 single point, with the orbitals' phases, in VASP (64 atoms): 104 s on 16 vCPUs (Intel Xeon).", "HSE06 force constants in VASP, 2 runs (64 atoms): 1,207 to 1,961 s each on 16 vCPUs (AMD EPYC).", "PBEsol relaxation in VASP (64 atoms): 57 s on 16 vCPUs (Intel Xeon).", "PBEsol force constants in VASP (64 atoms): 438 s on 16 vCPUs (Intel Xeon)."]}